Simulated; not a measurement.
{"formula": "MgAgAu4Zn2", "space_group": "R-3m", "property": "plasma frequency and Fermi velocity", "method": {"name": "r²SCAN", "program": "The DFT code and BoltzTraP2 26.3.1", "known_error": "In our tests on 28 metals, its plasma frequencies missed the measured ones by 13% in the median and were mostly too high, most of all in the magnets Fe and FeSn, at 1.7 and 2.6 times the measured."}, "notes": ["BoltzTraP2 interpolated the bands from 2891 irreducible k-points. The sums over the Fermi surface are at 300 K, without spin–orbit coupling. The plasma frequency is Drude's, unscreened. All electrons are taken to have one mean free path λ, which isn't calculated. Correlations that make electrons heavier are left out."], "values": {"plasma_frequency_eV": 7.89, "rms_fermi_velocity_1e5_m_per_s": 12.2, "resistivity_times_mean_free_path_1e-16_ohm_m2": 10.1, "lowest_plasma_frequency_eV": 6.94, "highest_plasma_frequency_eV": 8.33, "resistivity_times_mean_free_path_along_best_axis_1e-16_ohm_m2": 9.33, "resistivity_times_mean_free_path_along_worst_axis_1e-16_ohm_m2": 12.2}, "structure": {"cell": {"a": 4.536, "c": 22.246}, "sites": [["Mg", "3a", 0, 0, 0], ["Ag", "3b", 0, 0, 0.5], ["Au", "6c", 0, 0, 0.1219], ["Au", "6c", 0, 0, 0.3726], ["Zn", "6c", 0, 0, 0.2489]], "relaxed_in": "r²SCAN", "starting_structure": "a calculated one from the Alexandria database"}, "ground_state": {"method": "r²SCAN", "program": "dft", "energy_above_hull_meV_per_atom": 28, "magnetic_order": "none"}, "notes_on_the_results": {"notes": ["The plasma frequency is 8.33 eV in the ab plane and 6.94 along c, with a root mean square of 7.89. On their own k-mesh, these sums have 0.26 states per eV and atom at the Fermi level.", "The resistivity times λ is 9.33 × 10⁻¹⁶ Ω m² in the ab plane and 12.2 along c, with a harmonic mean of 10.1."]}, "run_times": {"this_property": ["r²SCAN single point with band energies (8 atoms, 392 k-points, bands at 58 k-points): 16 s on 4 vCPUs (AMD EPYC).", "r²SCAN single point with band energies, 10 runs (8 atoms, 392 k-points): from 7 s (bands at 169 k-points) to 23 s (bands at 1,248 k-points) on 16 vCPUs, summing to 2.6 min.", "BoltzTraP2, band interpolation and Boltzmann transport, 5 runs (8 atoms, 5 bands): from 7 s (169 irreducible k-points) to 74 s (2,891 irreducible k-points) on 4 vCPUs (AMD EPYC), summing to 2.0 min.", "Together these used 51 vCPU-minutes."]}}